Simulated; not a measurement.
{"title": "A matched pair for the selective deposition of HfO₂: HfCl₄, with pyridine as the inhibitor, on Pt(111) and on SiO₂", "precursor": "HfCl₄ [hafnium tetrachloride]", "inhibitor": "pyridine", "co-reactant": "H₂O [water]", "series": ["Selective deposition: HfCl₄ [hafnium tetrachloride], after pyridine, on two surfaces. The first is each member in turn, and the second is amorphous SiO₂ with 4.1 OH per nm²", "Selective deposition: HfCl₄ [hafnium tetrachloride], after each inhibitor, on two surfaces. The first is bare Pt(111), and the second is amorphous SiO₂ with 4.1 OH per nm²"], "method": "Plane-wave PAW DFT, on periodic slabs. Learned potentials quenched any glass and proposed the poses and paths, and r²SCAN+rVV10 refined the lowest, so it gives the structures, bond lengths and charges. The other functionals' energies are single points on those structures, with hybrids only where the slab has a gap. A lower pose or path may exist, and only a few sorts of first reaction were searched. On a layer those were up to three sorts at what is left of the surface, and one attack on the inhibitor.", "known_errors": "Such calculations failed our test of whether they predict a measured selectivity. A kinetic rule, which we fixed beforehand, turned their energies into a call of growth on one surface, on the other, or with no selectivity. It was right for 22 of 50 published cases (44%), where always saying “no selectivity” is right for 25. Of the 25 selective cases it got 6 and had 3 backwards, and it called 9 of the other 25 selective. Where all the functionals agreed it was right for 19 of 38. On 24 further cases it got 11, as does that same guess. This tests the slabs, the energies and that rule together, and says nothing of any one energy's accuracy. The simpler comparisons of rates that are given here weren't tested themselves, and neither they nor the methods' agreement should be read as a forecast of whether or where a film grows. Each surface is one small, ideal patch, which is taken to stay as it is. A rate is that of the most reactive site that was found, however scarce, so a face with few such sites can seem as reactive as one with many. Steps, grain boundaries, dirt, later reactions, the precursor's decomposition in the gas and the growth of nuclei are left out, so a ratio of first steps' rates isn't a film's selectivity. This method's transition states missed our check against measurements: r²SCAN+rVV10 put 18 of 19, mostly of small molecules on silicon and metals, lower against the gas than experiments do, and was off by 0.38 eV on average (76% of their mean size, or 3.7 decades in a rate at 250 °C), and rev-vdW-DF2 by 0.30 eV (59%). A second check judged r²SCAN+rVV10's mean errors by pass marks that we fixed beforehand. Its measurements are mostly of small molecules, and its desorptions mostly of weakly bound ones, near 200 K. The 55 free-energy barriers to desorption from metals were 22% off, mostly too high, which passes, but is no better than guessing one value for all (rev-vdW-DF2 was 30% off, mostly too low, and misses). Without Au and Ag r²SCAN+rVV10's error is 32%, which would miss. The 31 on bare oxides and graphite were 18% off, which passes (rev-vdW-DF2 was 29% off, and misses). The 20 prefactors of desorption were 1.5 decades off, mostly too high, which only just passes, but is no better than guessing one value for all. The 16 free-energy barriers to a first reaction on metals were 26% off, mostly too low, which misses (rev-vdW-DF2 was 26% off, mostly too low, and misses). The 14 free-energy barriers to a layer's decomposition on metals were 51% off, mostly too high, which misses, and is no better than guessing one value for all (rev-vdW-DF2 was 50% off, and misses). The worst was four times too high, in a perfect layer that left its fragments no free site, and 3 more layers gave no value. The 10 chances that a precursor reacts at a collision were 4.2 decades off, too high in 8, which misses, and is no better than guessing one value for all (rev-vdW-DF2 was 4.0 decades off, too high in 8, and misses). About half of those references are our estimates from the dose that saturates a face, whereas the calculation is for its best site. The 12 chances that H₂ or CH₄ reacts at a collision with a metal were 1.6 decades off, too high in 12, which passes (rev-vdW-DF2 was 1.0 decades off, too high in 10, and passes). The 43 full layers' densities were 27% off, which misses. On metals the outcome was right for 42 of 43 molecules that react on heating, and 18 of 27 that leave whole, which misses. Another 5 of its slowest cases hadn't ended. No rate was checked for a precursor of Mo, Ru or Hf, on a native oxide, or for any precursor on a layer. The SiO₂ slab isn't in its lowest form. The values here count from the slab as it was prepared, unless they say otherwise.", "definitions": "Energies are electronic ones, in eV, with no zero-point term. A binding energy, a top and a reaction energy count from the surface and the molecule apart, and are negative where they lie lower. A reaction's top is its highest saddle, or what stands in for one, and its products may lie higher still. Its barrier is that top above the whole molecule's bound state, as it's given. No barrier was searched between that state and the gas or a path's start, so the desorption barrier is taken as the binding's size. A reaction's values are those of the site where its path was followed, and its product may lie lower at another. A table of the fastest reaction's rates takes each method's own fastest at each temperature. But on a layer each reaction's way in from the gas was followed too, and gives the top where it's the harder step. A layer's loss counts from the intact layer, with any co-reactant apart. It's that of one of the better-held molecules, so a weaker one may go sooner, and the last ones later. A method that has no value for it is given r²SCAN+rVV10's in the fates. Those and the uptakes are a freshly dosed layer's, before any co-reactant. A star marks what is bound to the surface, and ·H a molecule or ligand that has taken up a hydrogen.", "rates": {"about": "Rates are by transition-state theory, from each named method's energies on r²SCAN+rVV10's structures, with a value for each temperature. The spread is the range of the methods' logarithms. rev-vdW-DF2 and optB88-vdW are close kin, so their agreement shows little. Gases are ideal, with their translation, rigid rotation, symmetry number and spin. Calculated vibrations are r²SCAN+rVV10's harmonic ones, of the whole molecule and of the surface's light atoms that it engages. A small imaginary one counts as real, and any under 50 cm⁻¹ is raised to that. Vibrations from the clean face are r²SCAN+rVV10's harmonic ones for the same sort of state without the inhibitor, so they leave out any entropy that crowding takes. Estimated vibrations come from a rule of ours, which turns a gas's rigid motions into soft vibrations and is fitted to calculated ones, so their prefactors are only typical ones. On 919 calculated states, most of them outside that fit, it misses the free energy's thermal part by 12% on average (about 13-fold in a rate at 280 °C), and by far more with bulky ligands, so it's shifted to match a like calculated state where there is one. Every site is taken to cover 0.2 nm², to match the calculated one, to ignore its neighbours and to trap each molecule that strikes it while it's empty. Desorption follows from that by detailed balance. “At once” marks a constant over kT/h, about 10¹³ s⁻¹, where this theory fails and no spread is given. A reaction's rate is how fast an unreacted site is converted for good, if that were its only reaction. A product can fall back until its by-product leaves, or until a further step uses it up, which is assumed to take a second. Only the time that a site spends unreacted is counted, so a rate can exceed that step's. A layer's group that leaves as a molecule counts as lost only once it's in the gas. An H atom that splits off an arriving molecule on a metal is assumed not to return. The rate includes the wait for a molecule, so it can't exceed the collisions, and methods that all reach that limit may still differ on the barrier. Tunnelling, other conformers and a weakly bound molecule's free gliding are left out, so the spread isn't the whole error. These are single steps on an ideal face, and not rates of growth.", "celsius": [150, 250, 350], "pressures_Pa": {"precursor": 10, "inhibitor": 100, "co-reactant": 100}}, "surfaces": {"Pt(111)": {"is": "bare Pt(111)", "work_function_eV": {"r²SCAN+rVV10": 5.82}}, "SiO₂": {"is": "amorphous SiO₂ with 4.1 OH per nm²", "note": "This is one patch of 1.5 nm² of one glass, whose sites differ from each other and from other patches'. It has strained small rings, and hollows about 5 Å deep.", "slab's_band_edges_from_the_vacuum_eV": {"r²SCAN+rVV10": {"highest_filled": -8.15, "lowest_empty": -1.93}, "HSE06-D3(BJ)": {"highest_filled": -9.09, "lowest_empty": -1.75}}}}, "precursor_on_the_clean_surfaces": {"Pt(111)": {"cell": "1.07 nm², 64 atoms before the gas, 3×3 k-points and 570 eV", "doubts": ["Some of these results are doubtful; see the notes after them."], "whole_molecule": {"held_by": "4 bonds between its Hf and the face's Pt and 3 bonds between its Cl and the face's Pt", "shortest_distances_Å": {"its Hf to the face's Pt": 2.53, "its Cl to the face's Pt": 2.42}, "its_most_stretched_bond": "Hf–Cl, by 9%", "bader_charge_of_the_bound_molecule_e": 0.16, "binding_energy_eV": {"r²SCAN+rVV10": -2.01, "rev-vdW-DF2": -1.49, "optB88-vdW": -1.52, "spread": "0.52 eV (26%)"}, "vibrations": "calculated", "desorption": {"log10_prefactor_per_second_at_250_C": 17.1, "log10_rate_constant_per_second": {"r²SCAN+rVV10": [-5.6, -1.2, 1.7], "rev-vdW-DF2": [0.6, 3.7, 5.9], "optB88-vdW": [0.3, 3.5, 5.7], "spread": [6.2, 4.9, 4.2]}}}, "fastest_reaction_by_r²SCAN+rVV10_at_250_C": {"equation": "HfCl₄ → HfCl₃* + Cl*", "doubts": ["Some of these results are doubtful; see the notes after them."], "sort": "scission of its Hf–Cl bond", "lengths_at_its_top_Å": {"Hf–Cl, parting": 3.19}, "bader_charge_of_the_gas's_atoms_at_its_end_e": 0.2, "reaction_energy_eV": {"r²SCAN+rVV10": -1.99, "rev-vdW-DF2": -1.45, "optB88-vdW": -1.47, "spread": "0.54 eV (27%)"}, "vibrations": "calculated", "log10_prefactor_per_second_at_250_C": 13.0, "notes_on_the_results": {"doubts": ["By r²SCAN+rVV10 at 250 °C its product mostly falls back, so its rate rests on the assumed further step, and would be higher if that is quicker, as when its parts move apart on the metal or one of them desorbs."]}}, "notes_on_the_results": {"doubts": ["The program warned of the electronic state or energy of the bound molecule (unconfirmed nonmagnetic state)."]}}, "SiO₂": {"cell": "1.45 nm², 101 atoms before the gas, 1×1 k-points and 540 eV", "whole_molecule": {"held_by": "2 bonds between its Hf and the face's O and 2 hydrogen bonds between its Cl and the face's H", "shortest_distances_Å": {"its Hf to the face's O": 2.32, "its Cl to the face's H": 2.36}, "its_most_stretched_bond": "Hf–Cl, by 6%", "bader_charge_of_the_bound_molecule_e": -0.04, "binding_energy_eV": {"r²SCAN+rVV10": -1.32, "rev-vdW-DF2": -1.03, "optB88-vdW": -1.28, "HSE06-D3(BJ)": -1.36, "ωB97M-V": -1.44, "spread": "0.41 eV (31%)"}, "vibrations": "calculated", "desorption": {"log10_prefactor_per_second_at_250_C": 17.4, "log10_rate_constant_per_second": {"r²SCAN+rVV10": [3.0, 5.7, 7.6], "rev-vdW-DF2": [6.4, 8.5, 9.9], "optB88-vdW": [3.5, 6.2, 8.0], "HSE06-D3(BJ)": [2.5, 5.4, 7.3], "ωB97M-V": [1.6, 4.6, 6.7], "spread": [4.8, 3.9, 3.2]}}}, "fastest_reaction_by_r²SCAN+rVV10_at_250_C": {"equation": "O–H* + HfCl₄ → O–HfCl₃* + HCl", "sort": "exchange of its Cl with the face's O–H", "lengths_at_its_top_Å": {"O–H, parting": 1.39, "H–Cl, forming": 1.43, "Hf–O, forming": 2.1}, "reaction_energy_with_the_by_product_in_the_gas_eV": {"r²SCAN+rVV10": -0.56, "rev-vdW-DF2": -0.43, "optB88-vdW": -0.59, "HSE06-D3(BJ)": -0.66, "ωB97M-V": -0.67, "spread": "0.24 eV (43%)"}, "desorption_barrier_of_the_by_product_eV": {"r²SCAN+rVV10": 0.5, "rev-vdW-DF2": 0.4, "optB88-vdW": 0.49, "HSE06-D3(BJ)": 0.43, "ωB97M-V": 0.49, "spread": "0.10 eV (20%)"}, "vibrations": "calculated", "log10_prefactor_per_second_at_250_C": 12.5}}}, "inhibitor_on_the_clean_surfaces": {"Pt(111)": {"cell": "1.07 nm², 64 atoms before the gas, 3×3 k-points and 570 eV", "doubts": ["Some of these results are doubtful; see the notes after them."], "whole_molecule": {"held_by": "5 bonds between its C and the face's Pt and 1 bond between its N and the face's Pt", "shortest_distances_Å": {"its C to the face's Pt": 2.15, "its N to the face's Pt": 2.13}, "its_most_stretched_bond": "C–C, by 6%", "bader_charge_of_the_bound_molecule_e": -0.02, "binding_energy_eV": {"r²SCAN+rVV10": -2.09, "rev-vdW-DF2": -1.61, "optB88-vdW": -1.42, "spread": "0.67 eV (32%)"}, "vibrations": "calculated", "desorption": {"log10_prefactor_per_second_at_250_C": 19.1, "log10_rate_constant_per_second": {"r²SCAN+rVV10": [-5.3, -0.6, 2.6], "rev-vdW-DF2": [0.5, 4.1, 6.5], "optB88-vdW": [2.8, 5.9, 8.0], "spread": [8.1, 6.5, 5.4]}}}, "fastest_reaction_by_r²SCAN+rVV10_at_250_C": {"equation": "pyridine → C₅H₄N* + H*, by C–H scission", "doubts": ["Some of these results are doubtful; see the notes after them."], "sort": "scission of one of its C–H bonds", "lengths_at_its_top_Å": {"C–H, parting": 1.29}, "bader_charge_of_the_gas's_atoms_at_its_end_e": 0.04, "reaction_energy_eV": {"r²SCAN+rVV10": -2.01, "rev-vdW-DF2": -1.65, "optB88-vdW": -1.62, "spread": "0.39 eV (19%)"}, "vibrations": "calculated", "log10_prefactor_per_second_at_250_C": 14.4, "notes_on_the_results": {"doubts": ["By r²SCAN+rVV10 at 250 °C its H could return within a second, so its rate holds only if that H is carried off."]}}, "notes_on_the_results": {"doubts": ["The program warned of the electronic state or energy of the bound molecule (unconfirmed nonmagnetic state)."]}}, "SiO₂": {"cell": "1.45 nm², 101 atoms before the gas, 1×1 k-points and 540 eV", "whole_molecule": {"held_by": "1 hydrogen bond between its N and the face's H", "shortest_distances_Å": {"its N to the face's H": 1.55}, "bader_charge_of_the_bound_molecule_e": 0.1, "binding_energy_eV": {"r²SCAN+rVV10": -1.17, "rev-vdW-DF2": -1.15, "optB88-vdW": -1.32, "HSE06-D3(BJ)": -1.28, "ωB97M-V": -1.12, "spread": "0.20 eV (17%)"}, "vibrations": "calculated", "desorption": {"log10_prefactor_per_second_at_250_C": 16.7, "log10_rate_constant_per_second": {"r²SCAN+rVV10": [3.8, 6.3, 7.9], "rev-vdW-DF2": [4.1, 6.5, 8.1], "optB88-vdW": [2.1, 4.9, 6.8], "HSE06-D3(BJ)": [2.5, 5.3, 7.1], "ωB97M-V": [4.4, 6.7, 8.3], "spread": [2.3, 1.8, 1.5]}}}, "reactions": "None was found, of the sorts that are searched."}}, "inhibitor_layers": {"Pt(111)": {"form": "a layer of C₅H₄N from pyridine, held by C–Pt and N–Pt bonds (pyridine → C₅H₄N* + ½ H₂)", "molecules_in_the_cell": 7, "molecules_per_nm2": 4.2, "height_Å": 5.3, "bonds_to_the_face": {"C–Pt": {"for_each_molecule": 1.1, "mean_Å": 2.0}, "N–Pt": {"for_each_molecule": 1.0, "mean_Å": 2.05}}, "share_of_the_face_hidden_from_above": 0.87, "widest_opening_from_above_Å": 1.8, "widest_opening_with_one_missing_Å": 3.1, "energy_of_adding_the_first_eV": {"r²SCAN+rVV10": -1.65, "rev-vdW-DF2": -1.4, "optB88-vdW": -1.38, "spread": "0.27 eV (16%)"}, "loss_by_H₂O": {"equation": "C₅H₄N* + H₂O → pyridine + OH*", "doubts": ["Some of these results are doubtful; see the notes after them."], "reaction_energy_with_the_by_product_in_the_gas_eV": {"r²SCAN+rVV10": 1.62, "rev-vdW-DF2": 1.46, "optB88-vdW": 1.45, "spread": "0.17 eV (10%)"}, "vibrations": "calculated", "log10_rate_per_molecule_per_second": {"r²SCAN+rVV10": [-13.1, -10.2, -8.3], "rev-vdW-DF2": [-14.2, -11.1, -9.0], "optB88-vdW": [-14.2, -11.1, -9.0], "spread": [1.1, 0.9, 0.7]}, "notes_on_the_results": {"doubts": ["The layer is crowded, in that its weakest molecule gains 0.6 eV less than a lone one in r²SCAN+rVV10. Any one molecule's loss can relieve that, so a fast loss may only thin the layer."]}}}, "SiO₂": {"form": "a layer of whole pyridine molecules (pyridine → pyridine*)", "doubts": ["Some of these results are doubtful; see the notes after them."], "molecules_in_the_cell": 3, "molecules_per_nm2": 2.1, "height_Å": 2.8, "hydrogen_bonds": {"the face's O–H to its N": {"for_each_molecule": 1.0, "mean_Å": 1.63}}, "share_of_the_face_hidden_from_above": 0.55, "widest_opening_from_above_Å": 5.6, "widest_opening_with_one_missing_Å": 5.7, "face's_protons_left_in_the_cell": {"O–H": 6}, "energy_of_adding_the_first_eV": {"r²SCAN+rVV10": -1.17, "rev-vdW-DF2": -1.15, "optB88-vdW": -1.32, "HSE06-D3(BJ)": -1.28, "ωB97M-V": -1.12, "spread": "0.20 eV (17%)"}, "notes_on_the_results": {"doubts": ["By r²SCAN+rVV10 this form wouldn't be taken up in 100 s at 100 Pa and then stay for a second, between 100 and 300 °C, so the layer may not form.", "The layer that we call full hides 55% of the face, not counting the face's own groups, and has an opening 5.6 Å wide. One more molecule can be added, and only our criterion on its energy stops the layer there."]}}}, "precursor_on_a_full_layer": {"Pt(111)": {"cell": "1.67 nm², with 170 atoms in the slab and its layer, 2×2 k-points and a cutoff of 570 eV", "not_searched": ["The products of an attack at the N that anchors the inhibitor, with a ligand going to the face's Pt didn't keep their bonds as DFT relaxed them."], "whole_molecule": {"held_by": "bonding of its Hf to an inhibitor's C", "shortest_distances_Å": {"its Hf to an inhibitor's C": 2.67}, "height_of_its_Hf_above_the_undisturbed_layer's_highest_heavy_atom_Å": 1.8, "bader_charge_of_the_bound_molecule_e": -0.1, "binding_energy_eV": {"r²SCAN+rVV10": -0.6, "rev-vdW-DF2": -0.41, "optB88-vdW": -0.61, "spread": "0.20 eV (33%)"}, "vibrations": "estimated", "desorption": {"log10_prefactor_per_second_at_250_C": 17.2, "log10_rate_constant_per_second": {"r²SCAN+rVV10": [10.8, 12.0, 12.8], "rev-vdW-DF2": ["at once", "at once", "at once"], "optB88-vdW": [10.7, 11.9, 12.8]}}}, "fastest_reaction_by_r²SCAN+rVV10_at_250_C": {"equation": "HfCl₄ → HfCl₃* + Cl*", "doubts": ["Some of these results are doubtful; see the notes after them."], "sort": "scission of its Hf–Cl bond", "lengths_at_its_top_Å": {"Hf–Cl, parting": 3.2}, "reaction_energy_eV": {"r²SCAN+rVV10": 0.92, "rev-vdW-DF2": 1.36, "optB88-vdW": 1.23, "spread": "0.44 eV (48%)"}, "vibrations": "from the clean face and estimated", "log10_prefactor_per_second_at_250_C": 13.1, "notes_on_the_results": {"doubts": ["By r²SCAN+rVV10 at 250 °C its product mostly falls back, so its rate rests on the assumed further step, and would be higher if that is quicker.", "The search moved inhibitors by up to 2.1 Å across the face, and the energies include that. No barrier to those moves was calculated, so the layer may block more than this shows."]}}}, "SiO₂": "It wasn't calculated, since this layer isn't shown to stay at any of these temperatures, by any of the methods."}, "precursor_on_a_layer_with_one_molecule_missing": {"Pt(111)": {"cell": "1.67 nm², with 160 atoms in the slab and its layer, 2×2 k-points and a cutoff of 570 eV", "doubts": ["Some of these results are doubtful; see the notes after them."], "not_searched": ["The products of an attack at the N that anchors the inhibitor, with a ligand going to the face's Pt didn't keep their bonds as DFT relaxed them."], "whole_molecule": {"held_by": "bonding of its Hf to an inhibitor's C", "shortest_distances_Å": {"its Hf to an inhibitor's C": 2.64}, "height_of_its_Hf_above_the_undisturbed_layer's_highest_heavy_atom_Å": 1.1, "bader_charge_of_the_bound_molecule_e": -0.15, "binding_energy_eV": {"r²SCAN+rVV10": -0.92, "rev-vdW-DF2": -0.69, "optB88-vdW": -0.92, "spread": "0.23 eV (25%)"}, "vibrations": "estimated", "desorption": {"log10_prefactor_per_second_at_250_C": 17.2, "log10_rate_constant_per_second": {"r²SCAN+rVV10": [7.0, 9.0, 10.3], "rev-vdW-DF2": [9.7, 11.1, 12.1], "optB88-vdW": [7.0, 8.9, 10.3], "spread": [2.7, 2.2, 1.8]}}}, "notes_on_the_results": {"doubts": ["The whole precursor also has a lower state between the inhibitors. In r²SCAN+rVV10 it lies at -1.65 eV from the gas, and a held structure on that way in at -0.60. The rates don't wait in it, and so may be too high where it's cool."]}}, "SiO₂": "It wasn't calculated, since this layer isn't shown to stay at any of these temperatures, by any of the methods."}, "comparison": {"about": "These are calculated steps on ideal slabs, and no forecast of whether or where a film grows, even where the methods agree. A rule that we built on such steps called 22 of 50 published cases of selective deposition rightly (44%), where always saying “no selectivity” gets 25. What follows comes from the same states as the rates above. The precursor's uptake is how often an empty site gains it for at least a second. Where the bound molecule stays that long, every collision is assumed to count, less any that a calculated saddle before that state turns back. Otherwise it's the collisions times the chance of its likeliest reaction that leaves its central atom there. It has a range where a product can fall back or carry that atom off, or where the whole molecule, if it ignored its neighbours, would fill most sites but leaves within a second, as the further step that uses that state up takes a second or no time. Where r²SCAN+rVV10 has a by-product leave within that second, its calculated exit is the further step, and gives no range. By our own criterion the inhibitor stays where a lone molecule takes the layer's form within 100 s at 100 Pa, and then can't return to the gas within a second. A form that loses an H to a metal, or an acidic one to a bare metallic nitride's N or a metal's adsorbed O (whose hop to the metal is assumed), stays instead unless it's over 0.2 eV uphill in free energy, with that H adsorbed or gone as H₂ at 0.1 Pa, and always where we lack the H's energy. The layer is then taken to be complete, unless heat removes one of its molecules, or takes one over the top of a scission on a metal (other than a β hydrogen's), within a second, which may only thin it, and the precursor then has no rate. Nor has it where a form that wouldn't last crosses such a top, or loses one of two fragments other than H, sooner than it returns to the gas. Otherwise, where no form stays the surface is taken to be clean, though a few molecules may still break there, and where only another form does, whose layer wasn't calculated, the precursor has no rate. A layer is full by our own cut-off on what a further molecule gains, and a missing molecule's site is as it was before the inhibitor came. Further bonds, cross-links and reactions of a molecule's leftover ligands are left out, and only a few sorts of loss were searched. A form that has given off a by-product is assumed not to return, though on a hydroxylated oxide it might, by taking a neighbouring OH's proton.", "the_inhibitor's_fate": {"Pt(111)": {"note": "These leave out its decomposition, which has no calculated rate.", "r²SCAN+rVV10": ["stays unless it decomposes", "stays unless it decomposes", "stays unless it decomposes"], "rev-vdW-DF2": ["stays unless it decomposes", "stays unless it decomposes", "stays unless it decomposes"], "optB88-vdW": ["stays unless it decomposes", "stays unless it decomposes", "stays unless it decomposes"]}, "SiO₂": {"r²SCAN+rVV10": ["doesn't stay", "doesn't stay", "doesn't stay"], "rev-vdW-DF2": ["doesn't stay", "doesn't stay", "doesn't stay"], "optB88-vdW": ["doesn't stay", "doesn't stay", "doesn't stay"], "HSE06-D3(BJ)": ["doesn't stay", "doesn't stay", "doesn't stay"], "ωB97M-V": ["doesn't stay", "doesn't stay", "doesn't stay"]}}, "log10_of_the_precursor's_uptake_on_Pt(111)_over_that_on_SiO₂": {"without the inhibitor": {"r²SCAN+rVV10": [0.0, 0.0, -0.9], "rev-vdW-DF2": [-0.3, "-2.8 to 0.4", "-4.3 to 1.0"], "optB88-vdW": [-0.3, "-3.1 to 0.0", "-5.1 to 0.1"], "spread": [0.3, 3.1, 4.2]}}, "at_250_C": {"the inhibitor": "By r²SCAN+rVV10, on Pt(111) the inhibitor stays unless it decomposes, and on SiO₂ it doesn't stay. On Pt(111) no rate is given for the layer's loss by heat.", "without the inhibitor": "By r²SCAN+rVV10, on Pt(111) the precursor binds by 2.0 eV and stays, and is assumed to be taken up at every collision, which is an upper limit, as any barrier on its way in is left out. On SiO₂ the precursor is taken up by reacting (O–H* + HfCl₄ → O–HfCl₃* + HCl), at about 10^4 s⁻¹. Its calculated uptake is within tenfold on the two by r²SCAN+rVV10, but left undecided between the two by rev-vdW-DF2 and optB88-vdW. It's over 1 s⁻¹ on both by all 3 methods."}}, "run_times": {"about": "Measured hours of all the calculations that this pair draws on, most of which other records share. A card is a GPU.", "programs": ["dft", "dft", "PET-MAD-S 1.6.0", "dft-python", "simple-dftd3 1.7"], "r²SCAN+rVV10": {"core_hours": 1686.7}, "rev-vdW-DF2": {"core_hours": 283.27}, "optB88-vdW": {"core_hours": 209.3}, "HSE06-D3(BJ)": {"core_hours": 0.19, "card_hours": 0.05}, "ωB97M-V": {"core_hours": 0.42, "card_hours": 0.11}, "searches, and other runs": {"core_hours": 435.16, "card_hours": 0.16}}}